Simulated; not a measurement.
{"formula": "Ge", "crystal": "Ge", "space_group": "Fd-3m", "property": "how much a point defect lowers the lattice thermal conductivity", "of": {"defect": "V on Ge's site", "site": "8a (0.125, 0.125, 0.125)", "charge": -1, "unpaired_electrons": 2, "guest's_distance_from_that_site_in_r²SCAN_Å": 0.0, "masses_amu": {"V": 50.9, "Ge": 72.6}, "1e20_per_cm3_as_percent_of_the_atoms": 0.23}, "series": ["Defects on Ge's site in Ge, at a charge of −1, as scatterers of heat", "V on Ge's site in Ge, at each charge, as a scatterer of heat", "V on Ge's site in different crystals, at a charge of −1, as a scatterer of heat"], "method": {"programs": "VASP 6.6.1 for the forces, phono3py 4.13 for three-phonon scattering and the Boltzmann equation, FourPhonon 1.3 for four-phonon scattering, and our own scripts for the sum over the three lowest branches, isotope scattering (by Tamura's formula), relaxations, force constants and T-matrix", "steps": ["The defect's spin and starting structure were taken from a separate search of ours in VASP, among several structures.", "It was relaxed in r²SCAN in supercells of 64 and 216 sites, and from r²SCAN's structure in HSE06 and in PBEsol in 64, each at that method's own lattice constants, in a uniform background charge, with its spin held. Since one k-point can distort a defect in the small supercell, r²SCAN relaxed it there with 4 symmetric ones, and the force that one alone then leaves was taken out of the other two methods' relaxations. Its distances and stretching constants are given for the large supercell in r²SCAN, and for the small one in the other two. ", "In each of those, force constants were calculated for the guest and its first neighbours, and for any far-moved or spin-bearing atoms and their neighbours, by moves of ±0.02 Å, with symmetry used for equivalent atoms. In r²SCAN's small supercell that was done for the nearest 17 atoms, out to about the second neighbours, and every method takes the outer ones' part from there. HSE06 and PBEsol take the change from the small supercell to the large one from r²SCAN. Further out, to about 11 Å, the change in the force constants comes from the defect's strain and the pure crystal's third-order constants.", "Each phonon's rate of scattering is the T-matrix's, which holds to all orders for one defect in an endless crystal (after Mingo and others, 2010). It's averaged over the defect's orientations, multiplied by the concentration, and added to the phonon's other rates. A rate that is given for a frequency is a weighted mean over the phonons within about 12% of it, each scaled to it as the fourth power (or within about 20% and as the square, for the pure crystal's). So near a sharp resonance it can be far from the rate at that very frequency. Mass and bonds interfere, so their separate parts don't add up to the whole. A resonance here is a frequency at which one scattering channel's phase shift rises through an odd multiple of π/2, where that channel scatters as strongly as it can. It may be sharp or very broad, and is counted only if the shift goes on by at least 0.1π before it falls back. The shifts are found with the crystal's spectrum smoothed over about 0.2% of its highest frequency, so a resonance that needs a sharper feature of that spectrum, such as a flat band's edge, isn't counted. In 200 tests on coarser grids of frequencies and wavevectors, 96% gave the same result within 3%. In the others the lowest resonance moved by up to 60%, or was found on only one grid.", "The pure crystal was relaxed in each method, at 0 K and with no thermal expansion. HSE06's was relaxed in r²SCAN with the hybrid's change in the forces and stress added, as found in a supercell of 64 atoms.", "Its harmonic force constants come from moving each atom by ±0.02 Å, in r²SCAN in a supercell of 216 atoms. HSE06's and PBEsol's are those, plus the method's own difference from r²SCAN in 64 atoms. Each supercell has one k-point, away from Γ, and a cutoff of 420 eV. The host's Ge has its d shell in the PAW core.", "Its third- and fourth-order constants were fitted to the forces in small, randomly shaken supercells, in r²SCAN and in PBEsol. HSE06 has no fit of its own. It takes r²SCAN's, with the third order multiplied by 1.01, the ratio of the two methods' cubic forces in one shaken supercell.", "The conductivity is the lattice's alone, with three-phonon, four-phonon and natural isotope scattering, and is a mean over directions unless one is named. Relaxation times were summed over a mesh of 29,791 wavevectors, except in the three lowest branches, which our own script summed over 6,000 distinct ones that crowd towards Γ. There the three- and four-phonon rates are interpolated, with the three-phonon ones near Γ calculated on meshes two and four times as fine. For longer waves than were calculated, both are taken to fall as the square of the frequency. What the full solution of the Boltzmann equation adds to the relaxation times' result was taken from a mesh of 9,261 wavevectors, and the tunnelling between branches was added."], "known_error": "This method missed our pass mark against measurements at 300 K. For 11 impurities that give few free carriers, r²SCAN's added thermal resistivity is typically off by a factor of 1.6, either way, where the mark was 1.5. The worst three are off by 2.5 to 3, and the conductivity itself typically by 22%. Of 21 pairs of their samples that differ clearly, 15 are in the right order. A twelfth impurity gave no result. It's much worse for dopants that give free carriers. For five in Si, 3C-SiC and GaN, the measured added resistivity is typically four times r²SCAN's, and can be far more, probably because the carriers' own scattering is left out. So these values aren't those of a crystal with that many free carriers. The change in the force constants is cut off beyond the nearest atoms, in every method alike. Against r²SCAN's own forces for a frozen sound wave, on ten dopants, that put the bonds' part of the scattering off by about 10% in the middle of the acoustic band, and by a typical factor of 1.5 (2.7 at worst) at the lowest frequencies tested, either way. Against published calculations of 12 defects, r²SCAN's added resistivity is within 40% for nine. For three shallow dopants it's about two to four times smaller than theirs, which we haven't explained."}, "results": {"r²SCAN": {"mean_conductivity_at_300_K_without_free_carriers_W_per_m_K": {"pure": 57.9, "1e17 per cm³": 57.8, "1e18 per cm³": 57.3, "1e19 per cm³": 52.9, "1e20 per cm³": 36.8, "1e21 per cm³": 15.8}, "defects_per_cm3_that_lower_it_by": {"a tenth": 1.2e+19, "half": 2.3e+20}, "with_1e20_defects_per_cm3": {"fall_at_300_K_percent": 37, "added_thermal_resistivity_at_300_K_m_K_per_kW": 9.9, "conductivity_at_300_K_with_part_of_the_scattering_W_per_m_K": {"the change of mass alone": 56.1, "the change of the bonds alone": 36.8}, "other_conductivities_W_per_m_K": {"at 200 K": {"pure": 90.7, "with_defects": 51.1}, "at 400 K": {"pure": 42.4, "with_defects": 28.9}, "at 600 K": {"pure": 27.0, "with_defects": 20.3}, "with boundaries that limit free paths to 20 nm, at 300 K": {"pure": 8.64, "with_defects": 7.0}, "with boundaries that limit free paths to 100 nm, at 300 K": {"pure": 19.9, "with_defects": 13.5}, "with boundaries that limit free paths to 1000 nm, at 300 K": {"pure": 37.5, "with_defects": 22.6}}, "below_which_half_of_the_heat_is_carried_by_relaxation_times_at_300_K": {"frequency_THz": {"pure": 1.7}, "free_path_nm": {"pure": 270}}, "mean_scattering_rates_of_phonons_at_300_K_per_ns": {"0.5 THz": {"by_the_defects": 0.063, "by_their_mass_alone": 0.00096, "by_their_bonds_alone": 0.062, "in_the_pure_crystal": 0.72}, "1 THz": {"by_the_defects": 1.2, "by_their_mass_alone": 0.017, "by_their_bonds_alone": 1.2, "in_the_pure_crystal": 3.2}, "1.5 THz": {"by_the_defects": 11, "by_their_mass_alone": 0.11, "by_their_bonds_alone": 11, "in_the_pure_crystal": 8.7}, "2 THz": {"by_the_defects": 90, "by_their_mass_alone": 0.8, "by_their_bonds_alone": 97, "in_the_pure_crystal": 21}, "3 THz": {"by_the_defects": 53, "by_their_mass_alone": 3.6, "by_their_bonds_alone": 57, "in_the_pure_crystal": 58}, "4 THz": {"by_the_defects": 8.8, "by_their_mass_alone": 2.2, "by_their_bonds_alone": 8.8, "in_the_pure_crystal": 55}}}, "lowest_resonance": "none up to 5 THz, below which over 90% of the pure crystal's heat is carried", "the_guest's_neighbours": [{"to": "4 Ge", "distance_Å": 2.46, "stretching_constant_eV_per_Å2": 7.8}], "Ge's_neighbours_in_the_pure_crystal": [{"to": "4 Ge", "distance_Å": 2.46, "stretching_constant_eV_per_Å2": 6.8}], "principal_stiffnesses_against_moving_that_atom_alone_eV_per_Å2": {"V": [12.0, 12.0, 12.0], "Ge in the pure crystal": [11.7, 11.7, 11.7]}}, "HSE06": {"mean_conductivity_at_300_K_without_free_carriers_W_per_m_K": {"pure": 63.6, "1e17 per cm³": 63.5, "1e18 per cm³": 62.8, "1e19 per cm³": 57.2, "1e20 per cm³": 38.5, "1e21 per cm³": 15.9}, "defects_per_cm3_that_lower_it_by": {"a tenth": 9.8e+18, "half": 1.9e+20}, "with_1e20_defects_per_cm3": {"fall_at_300_K_percent": 39, "added_thermal_resistivity_at_300_K_m_K_per_kW": 10, "conductivity_at_300_K_with_part_of_the_scattering_W_per_m_K": {"the change of mass alone": 61.6, "the change of the bonds alone": 38.5}, "other_conductivities_W_per_m_K": {"at 200 K": {"pure": 99.6, "with_defects": 53.1}, "at 400 K": {"pure": 46.5, "with_defects": 30.4}, "at 600 K": {"pure": 29.7, "with_defects": 21.5}, "with boundaries that limit free paths to 20 nm, at 300 K": {"pure": 8.86, "with_defects": 7.1}, "with boundaries that limit free paths to 100 nm, at 300 K": {"pure": 20.7, "with_defects": 13.7}, "with boundaries that limit free paths to 1000 nm, at 300 K": {"pure": 39.8, "with_defects": 22.9}}, "below_which_half_of_the_heat_is_carried_by_relaxation_times_at_300_K": {"frequency_THz": {"pure": 1.7}, "free_path_nm": {"pure": 320}}, "mean_scattering_rates_of_phonons_at_300_K_per_ns": {"0.5 THz": {"by_the_defects": 0.073, "by_their_mass_alone": 0.00093, "by_their_bonds_alone": 0.072, "in_the_pure_crystal": 0.64}, "1 THz": {"by_the_defects": 1.4, "by_their_mass_alone": 0.016, "by_their_bonds_alone": 1.4, "in_the_pure_crystal": 2.8}, "1.5 THz": {"by_their_mass_alone": 0.1, "in_the_pure_crystal": 8.0}, "2 THz": {"by_the_defects": 100, "by_their_mass_alone": 0.74, "by_their_bonds_alone": 110, "in_the_pure_crystal": 18}, "3 THz": {"by_the_defects": 56, "by_their_mass_alone": 3.7, "by_their_bonds_alone": 59, "in_the_pure_crystal": 58}, "4 THz": {"by_their_mass_alone": 3.0, "in_the_pure_crystal": 53}}}, "lowest_resonance": "none up to 5 THz, below which over 90% of the pure crystal's heat is carried", "the_guest's_neighbours": [{"to": "4 Ge", "distance_Å": 2.47, "stretching_constant_eV_per_Å2": 8.0}], "Ge's_neighbours_in_the_pure_crystal": [{"to": "4 Ge", "distance_Å": 2.46, "stretching_constant_eV_per_Å2": 7.2}], "principal_stiffnesses_against_moving_that_atom_alone_eV_per_Å2": {"V": [11.6, 11.6, 12.4], "Ge in the pure crystal": [12.1, 12.1, 12.1]}}, "PBEsol": {"mean_conductivity_at_300_K_without_free_carriers_W_per_m_K": {"pure": 48.4, "1e17 per cm³": 48.4, "1e18 per cm³": 47.7, "1e19 per cm³": 43.1, "1e20 per cm³": 29.0, "1e21 per cm³": 12.5}, "defects_per_cm3_that_lower_it_by": {"a tenth": 8.9e+18, "half": 1.8e+20}, "with_1e20_defects_per_cm3": {"fall_at_300_K_percent": 40, "added_thermal_resistivity_at_300_K_m_K_per_kW": 14, "conductivity_at_300_K_with_part_of_the_scattering_W_per_m_K": {"the change of mass alone": 47.2, "the change of the bonds alone": 29.0}, "other_conductivities_W_per_m_K": {"at 200 K": {"pure": 77.1, "with_defects": 40.4}, "at 400 K": {"pure": 35.0, "with_defects": 22.8}, "at 600 K": {"pure": 21.8, "with_defects": 15.7}, "with boundaries that limit free paths to 20 nm, at 300 K": {"pure": 7.3, "with_defects": 5.73}, "with boundaries that limit free paths to 100 nm, at 300 K": {"pure": 16.0, "with_defects": 10.4}, "with boundaries that limit free paths to 1000 nm, at 300 K": {"pure": 30.3, "with_defects": 17.1}}, "below_which_half_of_the_heat_is_carried_by_relaxation_times_at_300_K": {"frequency_THz": {"pure": 1.4}, "free_path_nm": {"pure": 370}}, "mean_scattering_rates_of_phonons_at_300_K_per_ns": {"0.5 THz": {"by_the_defects": 0.12, "by_their_mass_alone": 0.0012, "by_their_bonds_alone": 0.12, "in_the_pure_crystal": 0.77}, "1 THz": {"by_the_defects": 2.7, "by_their_mass_alone": 0.022, "by_their_bonds_alone": 2.7, "in_the_pure_crystal": 3.5}, "1.5 THz": {"by_the_defects": 51, "by_their_mass_alone": 0.18, "by_their_bonds_alone": 52, "in_the_pure_crystal": 12}, "2 THz": {"by_the_defects": 110, "by_their_mass_alone": 1.4, "by_their_bonds_alone": 120, "in_the_pure_crystal": 34}, "3 THz": {"by_the_defects": 61, "by_their_mass_alone": 4.0, "by_their_bonds_alone": 63, "in_the_pure_crystal": 80}, "4 THz": {"by_the_defects": 4.7, "by_their_mass_alone": 0.86, "by_their_bonds_alone": 4.6, "in_the_pure_crystal": 99}}}, "lowest_resonance": {"frequency_THz": 2.0}, "the_guest's_neighbours": [{"to": "4 Ge", "distance_Å": 2.44, "stretching_constant_eV_per_Å2": 7.8}], "Ge's_neighbours_in_the_pure_crystal": [{"to": "4 Ge", "distance_Å": 2.47, "stretching_constant_eV_per_Å2": 6.6}], "principal_stiffnesses_against_moving_that_atom_alone_eV_per_Å2": {"V": [11.6, 11.6, 11.6], "Ge in the pure crystal": [10.9, 10.9, 10.9]}}}, "structure": {"host": {"cell_in_Å": {"r²SCAN": {"a": 5.68}, "HSE06": {"a": 5.675}, "PBEsol": {"a": 5.701}}, "sites_in_r²SCAN": [["Ge", "8a", 0.125, 0.125, 0.125]], "origin_choice": 2, "starting_structure": "a measured one from the Crystallography Open Database"}, "the_guest's_place_in_r²SCAN_as_fractions_of_the_cell": [0.125, 0.125, 0.125], "nearby_atoms_in_r²SCAN_in_Å_from_the_guest_with_x_along_a_and_y_in_the_plane_of_a_and_b": [["V", 0.0, 0.0, 0.0], ["Ge", 1.42, -1.42, 1.42], ["Ge", 1.42, 1.42, -1.42], ["Ge", -1.42, -1.42, -1.42], ["Ge", -1.42, 1.42, 1.42], ["Ge", -0.02, 2.85, 2.85], ["Ge", -0.02, -2.85, -2.85], ["Ge", -2.85, -2.85, -0.02], ["Ge", -2.85, 0.02, 2.85], ["Ge", 2.85, 2.85, -0.02], ["Ge", 2.85, 0.02, -2.85], ["Ge", 0.02, 2.85, -2.85], ["Ge", -2.85, -0.02, -2.85], ["Ge", -2.85, 2.85, 0.02], ["Ge", 0.02, -2.85, 2.85], ["Ge", 2.85, -2.85, 0.02], ["Ge", 2.85, -0.02, 2.85]]}, "notes": {"on all the methods": ["These values are for this defect alone, spread at random, with no clusters or precipitates. The higher concentrations may be far more than the crystal can dissolve.", "A charged defect comes with free carriers or with other defects that balance its charge, and their own scattering is left out, as is any heat that carriers conduct. For a shallow dopant, the free carriers can scatter more than the dopant does.", "Scattering by the defect's spin, or by its hopping between equivalent distortions, is left out.", "Spin–orbit coupling is left out.", "In r²SCAN, the added resistivity at 1e20 per cm³ changes by 2% without the finest mesh of wavevectors, by relaxation times, and by 3.6% if the second neighbours' own force constants come from the strain alone.", "In the small supercell, one k-point leaves a force of up to 0.14 eV/Å in r²SCAN on the structure that was relaxed with several. So the defect feels its periodic images strongly there, and the other methods' differences from r²SCAN are less sure.", "The pure crystal's band gap closes, or nearly so, at Γ in PBEsol. The supercells' k-points avoid Γ, and have a gap.", "The pure crystal's own force constants and scattering rates were calculated once beforehand, in 178 core-hours, which the runs below leave out.", "VASP prints its BRMIX warning once in a charged cell's first, rough run, since that starts from neutral atoms' density. That one is harmless."], "on r²SCAN": ["Left free, it lost some of the symmetry of r²SCAN's structure in the small supercell, but gained only 1 meV by that. The single k-point lacks that symmetry too and is the likely cause, so it was relaxed again with the symmetry held, and that is the structure used."], "on HSE06": ["Left free, it lost some of the symmetry of r²SCAN's structure in the small supercell, but gained under 1 meV by that. The single k-point lacks that symmetry too and is the likely cause, so it was relaxed again with the symmetry held, and that is the structure used. "], "on PBEsol": ["Left free, it lost some of the symmetry of r²SCAN's structure in the small supercell, but gained under 1 meV by that. The single k-point lacks that symmetry too and is the likely cause, so it was relaxed again with the symmetry held, and that is the structure used."]}, "run_times": ["r²SCAN relaxation in VASP, 3 runs (64 to 216 atoms): 632 to 2,284 s each on 32 vCPUs (AMD EPYC).", "r²SCAN relaxation in VASP (64 atoms): 109 s on 16 vCPUs (Intel Xeon).", "r²SCAN force constants in VASP (64 atoms): 1,416 s on 16 vCPUs (AMD EPYC).", "the change in the force constants, and the supercell's stability, 4 runs: 1 to 2 s each on 4 vCPUs (AMD EPYC, Intel Xeon).", "r²SCAN force constants in VASP, 2 runs (216 atoms): 2,303 to 3,467 s each on 32 vCPUs (AMD EPYC, Intel Xeon).", "the change in the force constants, matched between the supercells, 3 runs: 1 to 2 s each on 4 vCPUs (AMD EPYC).", "the T-matrix, and the Boltzmann equation in phono3py, 3 runs: 368 to 501 s each on 16 vCPUs (AMD EPYC).", "the scattering's phase shifts, for any resonances, 3 runs: 88 to 109 s each on 16 vCPUs (AMD EPYC).", "HSE06 relaxation in VASP, 2 runs (64 atoms): 962 to 1,032 s each on 16 vCPUs (AMD EPYC).", "HSE06 single point, with the orbitals' phases, in VASP (64 atoms): 406 s on 16 vCPUs (Intel Xeon).", "HSE06 force constants in VASP, 3 runs (64 atoms): 2,022 to 2,593 s each on 16 vCPUs (AMD EPYC, Intel Xeon).", "PBEsol relaxation in VASP, 2 runs (64 atoms): 118 to 214 s each on 16 vCPUs (AMD EPYC).", "PBEsol force constants in VASP (64 atoms): 324 s on 16 vCPUs (Intel Xeon)."]}